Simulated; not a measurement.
{"formula": "Ba2SiP3", "space_group": "Cmce", "property": "Bader charges", "method": {"name": "r²SCAN+rVV10, with Bader's analysis of the density", "program": "our DFT code", "known_error": "In our tests on over 100 crystals, our DFT code's and VASP's mean charges of an element differed by 0.01 e in the median, and by about 0.3 e at most, in perchlorates, where our DFT code's match a calculation with all the electrons."}, "notes": ["Sites are numbered by element in the order of the structure's list, and are given only where an element's atoms differ by 0.05 e or more.", "A Bader charge is not an oxidation state: in a salt it's usually smaller, and in an alloy it also counts how the atoms share the space.", "Our own script averages the atoms' charges, and gives any maximum of the density on a bond between two like atoms of a non-metal or metalloid to those atoms.", "Electrons between the atoms, as in an electride, count as an atom's unless the density has a maximum there."], "structure": {"cell": {"a": 6.328, "b": 13.421, "c": 15.458}, "sites": [["Ba", "8f", 0, 0.0524, 0.1557], ["Ba", "8f", 0, 0.1421, 0.5638], ["Si", "8f", 0, 0.2461, 0.3457], ["P", "8e", 0.25, 0.3169, 0.25], ["P", "8f", 0, 0.0847, 0.3625], ["P", "8f", 0, 0.1516, 0.958]], "relaxed_in": "r²SCAN+rVV10", "starting_structure": "a calculated one from the Alexandria database"}, "values": {"mean_charges_e": {"Ba": 1.37, "Si": 1.8, "P": -1.51}, "charges_of_unlike_sites_e": {"P1": -1.2, "P2": -1.72, "P3": -1.62}, "mean_basin_volumes_Å3": {"Ba": 27.3, "Si": 10.6, "P": 33.0}}, "ground_state": {"method": "r²SCAN+rVV10", "program": "our DFT code", "energy_above_hull_meV_per_atom": 92, "magnetic_order": "none"}, "run_times": {"this_property": ["Our DFT code, r²SCAN+rVV10 single point with Bader charges (24 atoms, 128 k-points): 48 s on 16 vCPUs (Intel Xeon)."]}}